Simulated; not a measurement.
{"title": "A matched pair for the selective deposition of Ru: Ru(acac)₂(CO)₂, with AcOH as the inhibitor, on TiN(100) and on SiO₂", "precursor": "Ru(acac)₂(CO)₂ [bis(acetylacetonato)dicarbonylruthenium]", "inhibitor": "AcOH [acetic acid]", "co-reactant": "H₂ [hydrogen]", "series": ["Selective deposition: each precursor, after AcOH [acetic acid], on two surfaces. The first is bare TiN(100), and the second is amorphous SiO₂ with 4.1 OH per nm²", "Selective deposition: Ru(acac)₂(CO)₂ [bis(acetylacetonato)dicarbonylruthenium], after each inhibitor, on two surfaces. The first is bare TiN(100), and the second is amorphous SiO₂ with 4.1 OH per nm²"], "method": "Plane-wave PAW DFT, on periodic slabs. Learned potentials quenched any glass and proposed the poses and paths, and r²SCAN+rVV10 refined the lowest, so it gives the structures, bond lengths and charges. The other functionals' energies are single points on those structures, with hybrids only where the slab has a gap. A lower pose or path may exist, and only a few sorts of first reaction were searched. On a layer those were up to three sorts at what is left of the surface, and one attack on the inhibitor.", "known_errors": "Such calculations failed our test of whether they predict a measured selectivity. A kinetic rule, which we fixed beforehand, turned their energies into a call of growth on one surface, on the other, or with no selectivity. It was right for 22 of 50 published cases (44%), where always saying “no selectivity” is right for 25. Of the 25 selective cases it got 6 and had 3 backwards, and it called 9 of the other 25 selective. Where all the functionals agreed it was right for 19 of 38. On 24 further cases it got 11, as does that same guess. This tests the slabs, the energies and that rule together, and says nothing of any one energy's accuracy. The simpler comparisons of rates that are given here weren't tested themselves, and neither they nor the methods' agreement should be read as a forecast of whether or where a film grows. Each surface is one small, ideal patch, which is taken to stay as it is. A rate is that of the most reactive site that was found, however scarce, so a face with few such sites can seem as reactive as one with many. Steps, grain boundaries, dirt, later reactions, the precursor's decomposition in the gas and the growth of nuclei are left out, so a ratio of first steps' rates isn't a film's selectivity. This method's transition states missed our check against measurements: r²SCAN+rVV10 put 18 of 19, mostly of small molecules on silicon and metals, lower against the gas than experiments do, and was off by 0.38 eV on average (76% of their mean size, or 3.7 decades in a rate at 250 °C), and rev-vdW-DF2 by 0.30 eV (59%). A second check judged r²SCAN+rVV10's mean errors by pass marks that we fixed beforehand. Its measurements are mostly of small molecules, and its desorptions mostly of weakly bound ones, near 200 K. The 55 free-energy barriers to desorption from metals were 22% off, mostly too high, which passes, but is no better than guessing one value for all (rev-vdW-DF2 was 30% off, mostly too low, and misses). Without Au and Ag r²SCAN+rVV10's error is 32%, which would miss. The 31 on bare oxides and graphite were 18% off, which passes (rev-vdW-DF2 was 29% off, and misses). The 20 prefactors of desorption were 1.5 decades off, mostly too high, which only just passes, but is no better than guessing one value for all. The 16 free-energy barriers to a first reaction on metals were 26% off, mostly too low, which misses (rev-vdW-DF2 was 26% off, mostly too low, and misses). The 14 free-energy barriers to a layer's decomposition on metals were 51% off, mostly too high, which misses, and is no better than guessing one value for all (rev-vdW-DF2 was 50% off, and misses). The worst was four times too high, in a perfect layer that left its fragments no free site, and 3 more layers gave no value. The 10 chances that a precursor reacts at a collision were 4.2 decades off, too high in 8, which misses, and is no better than guessing one value for all (rev-vdW-DF2 was 4.0 decades off, too high in 8, and misses). About half of those references are our estimates from the dose that saturates a face, whereas the calculation is for its best site. The 12 chances that H₂ or CH₄ reacts at a collision with a metal were 1.6 decades off, too high in 12, which passes (rev-vdW-DF2 was 1.0 decades off, too high in 10, and passes). The 43 full layers' densities were 27% off, which misses. On metals the outcome was right for 42 of 43 molecules that react on heating, and 18 of 27 that leave whole, which misses. Another 5 of its slowest cases hadn't ended. No rate was checked for a precursor of Mo, Ru or Hf, on a native oxide, or for any precursor on a layer. The SiO₂ slab isn't in its lowest form. The values here count from the slab as it was prepared, unless they say otherwise.", "definitions": "Energies are electronic ones, in eV, with no zero-point term. A binding energy, a top and a reaction energy count from the surface and the molecule apart, and are negative where they lie lower. A reaction's top is its highest saddle, or what stands in for one, and its products may lie higher still. Its barrier is that top above the whole molecule's bound state, as it's given. No barrier was searched between that state and the gas or a path's start, so the desorption barrier is taken as the binding's size. A reaction's values are those of the site where its path was followed, and its product may lie lower at another. A table of the fastest reaction's rates takes each method's own fastest at each temperature. But on a layer each reaction's way in from the gas was followed too, and gives the top where it's the harder step. A layer's loss counts from the intact layer, with any co-reactant apart. It's that of one of the better-held molecules, so a weaker one may go sooner, and the last ones later. A method that has no value for it is given r²SCAN+rVV10's in the fates. Those and the uptakes are a freshly dosed layer's, before any co-reactant. A star marks what is bound to the surface, and ·H a molecule or ligand that has taken up a hydrogen.", "rates": {"about": "Rates are by transition-state theory, from each named method's energies on r²SCAN+rVV10's structures, with a value for each temperature. The spread is the range of the methods' logarithms. rev-vdW-DF2 and optB88-vdW are close kin, so their agreement shows little. Gases are ideal, with their translation, rigid rotation, symmetry number and spin. Calculated vibrations are r²SCAN+rVV10's harmonic ones, of the whole molecule and of the surface's light atoms that it engages. A small imaginary one counts as real, and any under 50 cm⁻¹ is raised to that. Estimated vibrations come from a rule of ours, which turns a gas's rigid motions into soft vibrations and is fitted to calculated ones, so their prefactors are only typical ones. On 919 calculated states, most of them outside that fit, it misses the free energy's thermal part by 12% on average (about 13-fold in a rate at 280 °C), and by far more with bulky ligands, so it's shifted to match a like calculated state where there is one. For a bulky precursor that is bonded or reacting on an insulator's layer, that shift instead comes from fits of ours to how tightly its structure is held, made on about 4,000 calculated states. With each face left out in turn, they miss those states' thermal part by 5% on average (about threefold in a rate at 250 °C). They're less sure in the most crowded states, and at a top that is no saddle. On a conductor's layer the same fits are used, and are less sure, since they were made on insulators. They're corrected there by half of their mean miss on the clean face, for that precursor or else for others. Every site is taken to cover 0.2 nm², to match the calculated one, to ignore its neighbours and to trap each molecule that strikes it while it's empty. Desorption follows from that by detailed balance. “At once” marks a constant over kT/h, about 10¹³ s⁻¹, where this theory fails and no spread is given. A reaction's rate is how fast an unreacted site is converted for good, if that were its only reaction. A product can fall back until its by-product leaves, or until a further step uses it up, which is assumed to take a second. Only the time that a site spends unreacted is counted, so a rate can exceed that step's. A layer's group that leaves as a molecule counts as lost only once it's in the gas. An H atom that splits off an arriving molecule on a metal is assumed not to return. The rate includes the wait for a molecule, so it can't exceed the collisions, and methods that all reach that limit may still differ on the barrier. Tunnelling, other conformers and a weakly bound molecule's free gliding are left out, so the spread isn't the whole error. These are single steps on an ideal face, and not rates of growth.", "celsius": [150, 250, 350], "pressures_Pa": {"precursor": 10, "inhibitor": 100, "co-reactant": 100}}, "surfaces": {"TiN(100)": {"is": "bare TiN(100)", "work_function_eV": {"r²SCAN+rVV10": 2.78}}, "SiO₂": {"is": "amorphous SiO₂ with 4.1 OH per nm²", "note": "This is one patch of 1.5 nm² of one glass, whose sites differ from each other and from other patches'. It has strained small rings, and hollows about 5 Å deep.", "slab's_band_edges_from_the_vacuum_eV": {"r²SCAN+rVV10": {"highest_filled": -8.15, "lowest_empty": -1.93}, "HSE06-D3(BJ)": {"highest_filled": -9.09, "lowest_empty": -1.75}}}}, "precursor_on_the_clean_surfaces": {"SiO₂": {"doubts": ["Some of these results are doubtful; see the notes after them."], "whole_molecule": {"held_by": "2 hydrogen bonds between its O and the face's H", "shortest_distances_Å": {"its O to the face's H": 1.76}, "bader_charge_of_the_bound_molecule_e": 0.08, "binding_energy_eV": {"r²SCAN+rVV10": -1.33, "rev-vdW-DF2": -1.21, "optB88-vdW": -1.55, "HSE06-D3(BJ)": -1.38, "ωB97M-V": -1.39, "spread": "0.34 eV (26%)"}, "vibrations": "calculated", "desorption": {"log10_prefactor_per_second_at_250_C": 20.5, "log10_rate_constant_per_second": {"r²SCAN+rVV10": [5.7, 8.6, 10.5], "rev-vdW-DF2": [7.1, 9.7, 11.4], "optB88-vdW": [3.1, 6.4, 8.7], "HSE06-D3(BJ)": [5.1, 8.1, 10.0], "ωB97M-V": [5.0, 8.0, 10.0], "spread": [4.0, 3.3, 2.7]}}}, "fastest_reaction_by_r²SCAN+rVV10_at_250_C": {"equation": "O–H* + Ru(acac)₂(CO)₂ → O–Ru(acac)(CO)₂* + Hacac", "doubts": ["Its top is the highest structure on the lowest way through all that DFT's search calculated, and may be no true saddle.", "Its rate, and any one energy for its whole equation, let the by-product leave as the product takes its settled form, which has more bonds to the face. No barrier to that was searched for, so the rate is an upper limit.", "Some of these results are doubtful; see the notes after them."], "sort": "exchange of its acac with the face's O–H", "lengths_at_its_top_Å": {"O–H, parting": 1.04, "H–O, forming": 1.41, "Ru–O, forming": 2.68}, "reaction_energy_with_the_by_product_in_the_gas_eV": {"r²SCAN+rVV10": 0.19, "rev-vdW-DF2": 0.26, "optB88-vdW": 0.15, "HSE06-D3(BJ)": 0.15, "ωB97M-V": 0.14, "spread": "0.12 eV (63%)"}, "vibrations": "calculated", "log10_prefactor_per_second_at_250_C": 12.5, "notes_on_the_results": {"doubts": ["An approximate top stands in for its transition state, so its rate is rough.", "On its path the molecule comes near its periodic image, so the values include that contact."]}}, "other_reactions": [{"equation": "Ru(acac)₂(CO)₂ → Ru(acac)₂(CO)* + CO", "r²SCAN+rVV10": {"reaction_energy_with_the_by_product_in_the_gas_eV": 0.46}}], "notes_on_the_results": {"doubts": ["D3's coefficients for Ru switch near these structures, by a step of about 0.09 eV for each such atom, so HSE06-D3(BJ)'s values are less sure."]}}}, "inhibitor_on_the_clean_surfaces": {"TiN(100)": {"cell": "1.16 nm², 104 atoms before the gas, 3×3 k-points and 540 eV", "doubts": ["Some of these results are doubtful; see the notes after them."], "whole_molecule": {"held_by": "1 bond between its O and the face's Ti and 1 hydrogen bond between its H and the face's N", "shortest_distances_Å": {"its O to the face's Ti": 2.17, "its H to the face's N": 1.56}, "its_most_stretched_bond": "O–H, by 9%", "bader_charge_of_the_bound_molecule_e": -0.11, "binding_energy_eV": {"r²SCAN+rVV10": -1.21, "rev-vdW-DF2": -1.04, "optB88-vdW": -1.12, "spread": "0.17 eV (14%)"}, "vibrations": "calculated", "desorption": {"log10_prefactor_per_second_at_250_C": 17.2, "log10_rate_constant_per_second": {"r²SCAN+rVV10": [3.3, 5.9, 7.7], "rev-vdW-DF2": [5.2, 7.5, 9.1], "optB88-vdW": [4.4, 6.8, 8.5], "spread": [1.9, 1.6, 1.4]}}}, "fastest_reaction_by_r²SCAN+rVV10_at_250_C": {"equation": "AcOH → OAc* + H*, by O–H scission, with the H going to the face's N", "sort": "scission of its O–H bond at the face's N", "lengths_at_its_top_Å": {"O–H, parting": 1.17, "H–N, forming": 1.35}, "bader_charge_of_the_gas's_atoms_at_its_end_e": -0.4, "barrier_eV": {"r²SCAN+rVV10": 0.02, "rev-vdW-DF2": 0.03, "optB88-vdW": 0.04, "spread": "0.02 eV"}, "top_eV": {"r²SCAN+rVV10": -1.19, "rev-vdW-DF2": -1.01, "optB88-vdW": -1.08, "spread": "0.18 eV (15%)"}, "reaction_energy_eV": {"r²SCAN+rVV10": -1.87, "rev-vdW-DF2": -1.57, "optB88-vdW": -1.7, "spread": "0.30 eV (16%)"}, "vibrations": "calculated"}, "log10_rate_of_the_fastest_reaction_per_site_per_second": {"r²SCAN+rVV10": [5.5, 5.5, 5.4], "rev-vdW-DF2": [5.5, 5.5, 5.4], "optB88-vdW": [5.5, 5.5, 5.4], "spread": [0.0, 0.0, 0.0]}, "notes_on_the_results": {"doubts": ["The program warned of the electronic state or energy of the bound molecule (density in vacuum)."]}}, "SiO₂": {"whole_molecule": {"held_by": "2 hydrogen bonds between its O and the face's H and 1 hydrogen bond between its H and the face's O", "shortest_distances_Å": {"its O to the face's H": 1.74, "its H to the face's O": 1.82}, "bader_charge_of_the_bound_molecule_e": 0.03, "binding_energy_eV": {"r²SCAN+rVV10": -1.1, "rev-vdW-DF2": -1.05, "optB88-vdW": -1.18, "HSE06-D3(BJ)": -1.12, "ωB97M-V": -1.06, "spread": "0.13 eV (12%)"}, "vibrations": "calculated", "desorption": {"log10_prefactor_per_second_at_250_C": 17.8, "log10_rate_constant_per_second": {"r²SCAN+rVV10": [5.9, 8.2, 9.7], "rev-vdW-DF2": [6.5, 8.7, 10.1], "optB88-vdW": [4.9, 7.4, 9.0], "HSE06-D3(BJ)": [5.7, 8.0, 9.6], "ωB97M-V": [6.4, 8.6, 10.0], "spread": [1.6, 1.3, 1.1]}}}, "fastest_reaction_by_r²SCAN+rVV10_at_250_C": {"equation": "OH* + AcOH → OAc* + H₂O", "sort": "condensation of its O–H with the face's O–H group", "lengths_at_its_top_Å": {"O–H, parting": 1.17, "Si–O, parting": 1.78, "H–O, forming": 1.22, "Si–O, forming": 1.84}, "barrier_eV": {"r²SCAN+rVV10": 1.08, "rev-vdW-DF2": 1.09, "optB88-vdW": 1.15, "HSE06-D3(BJ)": 1.16, "ωB97M-V": 1.15, "spread": "0.08 eV (7%)"}, "top_eV": {"r²SCAN+rVV10": -0.02, "rev-vdW-DF2": 0.04, "optB88-vdW": -0.04, "HSE06-D3(BJ)": 0.04, "ωB97M-V": 0.09, "spread": "0.13 eV"}, "reaction_energy_with_the_by_product_in_the_gas_eV": {"r²SCAN+rVV10": 0.02, "rev-vdW-DF2": 0.08, "optB88-vdW": -0.01, "HSE06-D3(BJ)": 0.03, "ωB97M-V": -0.02, "spread": "0.10 eV"}, "the_same_with_the_product_settled_to_a_lower_form_which_the_rates_do_not_use_eV": {"r²SCAN+rVV10": -0.14, "rev-vdW-DF2": -0.14, "optB88-vdW": -0.2, "HSE06-D3(BJ)": -0.17, "ωB97M-V": -0.16, "spread": "0.06 eV (43%)"}, "desorption_barrier_of_the_by_product_eV": {"r²SCAN+rVV10": 0.55, "rev-vdW-DF2": 0.53, "optB88-vdW": 0.59, "HSE06-D3(BJ)": 0.54, "ωB97M-V": 0.48, "spread": "0.11 eV (20%)"}, "vibrations": "calculated", "log10_prefactor_per_second_at_250_C": 12.2}, "log10_rate_of_the_fastest_reaction_per_site_per_second": {"r²SCAN+rVV10": [-0.1, 0.0, 0.0], "rev-vdW-DF2": [-0.7, -0.6, -0.6], "optB88-vdW": [-0.5, 0.1, 0.1], "HSE06-D3(BJ)": [-0.9, -0.6, -0.6], "ωB97M-V": [-1.3, -1.1, -0.9], "spread": [1.2, 1.2, 1.0]}, "other_reactions": [{"equation": "AcOH → OAc* + H*, by O–H scission, opening one of the face's Si–O bonds", "doubts": ["Its top is the highest structure on the lowest way through all that DFT's search calculated, and may be no true saddle.", "Some of these results are doubtful; see the notes after them."], "r²SCAN+rVV10": {"reaction_energy_eV": -0.92}, "notes_on_the_results": {"doubts": ["At 250 °C its product mostly falls back.", "Its top has no imaginary vibration among the atoms that were moved, so it's very flat, or needs more of the face to move."]}}]}}, "inhibitor_layers": {"TiN(100)": {"form": "a layer of C₂H₃O₂ from AcOH, held by O–Ti bonds (AcOH → C₂H₃O₂* + ½ H₂)", "molecules_in_the_cell": 10, "molecules_per_nm2": 5.6, "height_Å": 4.5, "bonds_to_the_face": {"O–Ti": {"for_each_molecule": 2.0, "mean_Å": 2.05}}, "share_of_the_face_hidden_from_above": 0.87, "widest_opening_from_above_Å": 1.7, "widest_opening_with_one_missing_Å": 4.1, "energy_of_adding_the_first_eV": {"r²SCAN+rVV10": -2.52, "rev-vdW-DF2": -2.22, "optB88-vdW": -2.38, "spread": "0.30 eV (12%)"}, "loss_by_heat": {"equation": "C₂H₃O₂* → C₂H₃O* + O*", "doubts": ["An acid's layer on a metal may also decompose by C–H scission, which wasn't searched, and so may go far sooner than this.", "Some of these results are doubtful; see the notes after them."], "top_eV": {"rev-vdW-DF2": 2.33, "optB88-vdW": 2.22}, "reaction_energy_eV": {"r²SCAN+rVV10": 1.97, "rev-vdW-DF2": 2.08, "optB88-vdW": 1.93, "spread": "0.15 eV (8%)"}, "vibrations": "calculated and estimated", "log10_rate_of_crossing_its_top_per_molecule_per_second": {"r²SCAN+rVV10": [-13.0, -7.9, -4.5], "rev-vdW-DF2": [-13.8, -8.6, -5.1], "optB88-vdW": [-12.5, -7.6, -4.2], "spread": [1.3, 1.0, 0.9]}, "notes_on_the_results": {"doubts": ["By r²SCAN+rVV10 at 250 °C its product mostly falls back, so its rate of crossing is an upper limit on its decomposing by this path.", "In C₂H₃O₂* → C₂H₃O* + O* nothing was followed to the gas. Its products lie where the path ended, which may be far above their lowest places. So the molecule may decompose nearly as fast as it crosses that top."]}}, "loss_by_H₂": {"equation": "C₂H₃O₂* + H₂ → AcOH + H*", "doubts": ["Some of these results are doubtful; see the notes after them."], "top_eV": {"r²SCAN+rVV10": 1.11, "rev-vdW-DF2": 1.13, "optB88-vdW": 1.1, "spread": "0.03 eV (3%)"}, "note": "In r²SCAN+rVV10 its top is crossed far faster than this, and the rate is set by the escape of what leaves.", "reaction_energy_with_the_by_product_adsorbed_eV": {"r²SCAN+rVV10": 1.04, "rev-vdW-DF2": 1.06, "optB88-vdW": 1.09, "spread": "0.05 eV (5%)"}, "reaction_energy_with_the_by_product_in_the_gas_eV": {"r²SCAN+rVV10": 2.88, "rev-vdW-DF2": 2.73, "optB88-vdW": 2.93, "spread": "0.20 eV (7%)"}, "vibrations": "calculated", "log10_rate_per_molecule_per_second": {"r²SCAN+rVV10": [-26.1, -19.5, -15.0], "rev-vdW-DF2": [-24.4, -18.1, -13.8], "optB88-vdW": [-26.7, -20.0, -15.4], "spread": [2.3, 1.9, 1.6]}, "notes_on_the_results": {"doubts": ["Another proposed path, which might be lower, came to nothing in DFT.", "Its saddle is very loose, or another motion's."]}}}, "SiO₂": {"form": "a layer of C₂H₃O₂ from AcOH, held by O–Si bonds, in place of some of the face's OH (AcOH + OH* → C₂H₃O₂* + H₂O)", "molecules_in_the_cell": 5, "molecules_per_nm2": 3.4, "height_Å": 2.2, "bonds_to_the_face": {"O–Si": {"for_each_molecule": 1.0, "mean_Å": 1.65}}, "hydrogen_bonds": {"the face's O–H to its O": {"for_each_molecule": 0.2, "mean_Å": 1.73}}, "share_of_the_face_hidden_from_above": 0.6, "widest_opening_from_above_Å": 4.5, "widest_opening_with_one_missing_Å": 7.0, "face's_protons_left_in_the_cell": {"O–H": 1}, "energy_of_adding_the_first_eV": {"r²SCAN+rVV10": -0.14, "rev-vdW-DF2": -0.14, "optB88-vdW": -0.2, "HSE06-D3(BJ)": -0.17, "ωB97M-V": -0.16, "spread": "0.06 eV (43%)"}, "loss_by_heat": {"equation": "C₂H₃O₂* + H* → AcOH", "doubts": ["Some of these results are doubtful; see the notes after them."], "top_eV": {"r²SCAN+rVV10": 1.04, "rev-vdW-DF2": 0.92, "optB88-vdW": 0.96, "HSE06-D3(BJ)": 1.13, "ωB97M-V": 1.04, "spread": "0.21 eV (20%)"}, "reaction_energy_with_the_by_product_in_the_gas_eV": {"r²SCAN+rVV10": 1.58, "rev-vdW-DF2": 1.35, "optB88-vdW": 1.54, "HSE06-D3(BJ)": 1.57, "ωB97M-V": 1.6, "spread": "0.25 eV (16%)"}, "vibrations": "calculated", "log10_rate_per_molecule_per_second": {"r²SCAN+rVV10": [0.2, 3.3, 5.2], "rev-vdW-DF2": [2.6, 4.8, 6.3], "optB88-vdW": [0.8, 3.9, 5.8], "HSE06-D3(BJ)": [0.0, 2.8, 4.6], "ωB97M-V": [0.0, 3.3, 5.2], "spread": [2.6, 2.0, 1.7]}, "notes_on_the_results": {"doubts": ["The step C₂H₃O₂* + H* → AcOH uses up a cell's 1 remaining acidic H, so by itself it can take at most 1 of its 5 molecules, and only thins the layer.", "The layer is crowded, in that its weakest molecule gains 0.3 eV less than a lone one in r²SCAN+rVV10. Any one molecule's loss can relieve that, so a fast loss may only thin the layer."]}}, "loss_by_H₂": {"equation": "C₂H₃O₂* + H₂ → AcOH + H*", "doubts": ["Some of these results are doubtful; see the notes after them."], "top_eV": {"r²SCAN+rVV10": 1.58, "rev-vdW-DF2": 1.58, "optB88-vdW": 1.64, "HSE06-D3(BJ)": 1.6, "ωB97M-V": 1.76, "spread": "0.18 eV (11%)"}, "reaction_energy_with_the_by_product_in_the_gas_eV": {"r²SCAN+rVV10": 1.15, "rev-vdW-DF2": 1.04, "optB88-vdW": 1.22, "HSE06-D3(BJ)": 1.04, "ωB97M-V": 1.14, "spread": "0.18 eV (16%)"}, "vibrations": "calculated", "log10_rate_per_molecule_per_second": {"r²SCAN+rVV10": [-16.6, -12.8, -10.3], "rev-vdW-DF2": [-16.5, -12.8, -10.2], "optB88-vdW": [-17.3, -13.4, -10.8], "HSE06-D3(BJ)": [-16.8, -13.0, -10.4], "ωB97M-V": [-18.7, -14.5, -11.7], "spread": [2.2, 1.7, 1.5]}, "notes_on_the_results": {"doubts": ["The layer is crowded, in that its weakest molecule gains 0.3 eV less than a lone one in r²SCAN+rVV10. Any one molecule's loss can relieve that, so a fast loss may only thin the layer."]}}}}, "precursor_on_a_full_layer": {"TiN(100)": {"cell": "1.78 nm², with 230 atoms in the slab and its layer, 2×2 k-points and a cutoff of 540 eV", "not_searched": ["The clean face's reaction Ru(acac)₂(CO)₂ → Ru(acac)(CO)₂* + acac* wasn't searched here."], "whole_molecule": {"held_by": "no bond or hydrogen bond, going by distances", "shortest_distances_Å": {"its H to an inhibitor's O": 2.3}, "height_of_its_Ru_above_the_undisturbed_layer's_highest_heavy_atom_Å": 3.6, "bader_charge_of_the_bound_molecule_e": -0.01, "binding_energy_eV": {"r²SCAN+rVV10": -0.83, "rev-vdW-DF2": -0.68, "optB88-vdW": -1.03, "spread": "0.35 eV (42%)"}, "vibrations": "estimated", "desorption": {"log10_prefactor_per_second_at_250_C": 18.7, "log10_rate_constant_per_second": {"r²SCAN+rVV10": [10.2, 11.8, 12.9], "rev-vdW-DF2": [11.9, "at once", "at once"], "optB88-vdW": [7.8, 9.9, 11.3], "spread": [4.1, null, null]}}}, "fastest_reaction_by_r²SCAN+rVV10_at_250_C": {"equation": "Ru(acac)₂(CO)₂ → C₁₂H₁₃O₆Ru* + H*, by C–H scission, with the H going to the face's N", "doubts": ["Some of these results are doubtful; see the notes after them."], "sort": "scission of one of its C–H bonds at the face's N", "lengths_at_its_top_Å": {"C–H, parting": 1.76, "H–N, forming": 1.18}, "barrier_eV": {"r²SCAN+rVV10": 2.62, "rev-vdW-DF2": 2.65, "optB88-vdW": 2.63, "spread": "0.03 eV (1%)"}, "reaction_energy_eV": {"r²SCAN+rVV10": 1.22, "rev-vdW-DF2": 1.34, "optB88-vdW": 1.05, "spread": "0.29 eV (24%)"}, "vibrations": "estimated", "log10_prefactor_per_second_at_250_C": 10.2, "notes_on_the_results": {"doubts": ["By r²SCAN+rVV10 at 250 °C its product mostly falls back, so its rate rests on the assumed further step, and would be higher if that is quicker.", "Its product has a RuC₁₂H₁₃O₆ with no bond to the face or the layer. Whether that would stay wasn't calculated."]}}}, "SiO₂": {"note": "These take the layer as given, though r²SCAN+rVV10 doesn't show it to stay at 150 or 250 or 350 °C.", "doubts": ["Some of these results are doubtful; see the notes after them."], "whole_molecule": {"held_by": "no bond or hydrogen bond, going by distances", "shortest_distances_Å": {"its O to an inhibitor's H": 2.16}, "height_of_its_Ru_above_the_undisturbed_layer's_highest_heavy_atom_Å": 0.8, "bader_charge_of_the_bound_molecule_e": 0.03, "binding_energy_eV": {"r²SCAN+rVV10": -1.06, "rev-vdW-DF2": -0.9, "optB88-vdW": -1.41, "HSE06-D3(BJ)": -1.06, "ωB97M-V": -1.19, "spread": "0.51 eV (48%)"}, "vibrations": "estimated", "desorption": {"log10_prefactor_per_second_at_250_C": 18.7, "log10_rate_constant_per_second": {"r²SCAN+rVV10": [7.4, 9.6, 11.0], "rev-vdW-DF2": [9.3, 11.2, 12.4], "optB88-vdW": [3.3, 6.3, 8.2], "HSE06-D3(BJ)": [7.4, 9.6, 11.0], "ωB97M-V": [5.8, 8.3, 10.0], "spread": [6.0, 4.9, 4.2]}}}, "other_reactions": [{"equation": "[C₂H₃O₂]* + Ru(acac)₂(CO)₂ → [C₂H₃O₂]Ru(acac)₂(CO)* + CO, where the inhibitor's group is in square brackets", "doubts": ["Some of these results are doubtful; see the notes after them."], "r²SCAN+rVV10": {"reaction_energy_with_the_by_product_in_the_gas_eV": 0.67}, "notes_on_the_results": {"doubts": ["Its saddle wasn't followed down to the reactants and the products."]}}], "notes_on_the_results": {"doubts": ["The bound precursor comes within 2.5 Å of its periodic image, so its energy includes that contact.", "D3's coefficients for Ru switch near these structures, by a step of about 0.11 eV for each such atom, so HSE06-D3(BJ)'s values are less sure."]}}}, "precursor_on_a_layer_with_one_molecule_missing": {"SiO₂": {"note": "These take the layer as given, though r²SCAN+rVV10 doesn't show it to stay at 150 or 250 or 350 °C.", "doubts": ["Some of these results are doubtful; see the notes after them."], "whole_molecule": {"held_by": "hydrogen bonding of its O to the face's H", "shortest_distances_Å": {"its O to the face's H": 1.69}, "height_of_its_Ru_above_the_undisturbed_layer's_highest_heavy_atom_Å": 0.6, "bader_charge_of_the_bound_molecule_e": 0.03, "binding_energy_eV": {"r²SCAN+rVV10": -0.99, "rev-vdW-DF2": -0.9, "optB88-vdW": -1.28, "HSE06-D3(BJ)": -1.07, "ωB97M-V": -1.07, "spread": "0.38 eV (38%)"}, "vibrations": "estimated", "desorption": {"log10_prefactor_per_second_at_250_C": 18.7, "log10_rate_constant_per_second": {"r²SCAN+rVV10": [8.2, 10.3, 11.6], "rev-vdW-DF2": [9.3, 11.1, 12.3], "optB88-vdW": [4.8, 7.5, 9.2], "HSE06-D3(BJ)": [7.3, 9.5, 11.0], "ωB97M-V": [7.3, 9.5, 11.0], "spread": [4.5, 3.6, 3.1]}}}, "fastest_reaction_by_r²SCAN+rVV10_at_250_C": {"equation": "O–H* + Ru(acac)₂(CO)₂ → O–Ru(acac)(CO)₂* + Hacac", "sort": "exchange of its acac with the face's O–H", "lengths_at_its_top_Å": {"O–H, parting": 1.01, "H–O, forming": 1.45, "Ru–O, forming": 2.6}, "barrier_eV": {"r²SCAN+rVV10": 1.38, "rev-vdW-DF2": 1.47, "optB88-vdW": 1.34, "HSE06-D3(BJ)": 1.37, "ωB97M-V": 1.31, "spread": "0.16 eV (12%)"}, "top_eV": {"r²SCAN+rVV10": 0.39, "rev-vdW-DF2": 0.57, "optB88-vdW": 0.06, "HSE06-D3(BJ)": 0.3, "ωB97M-V": 0.25, "spread": "0.51 eV (131%)"}, "desorption_barrier_of_the_by_product_eV": {"r²SCAN+rVV10": 1.18, "rev-vdW-DF2": 0.88, "optB88-vdW": 1.14, "HSE06-D3(BJ)": 0.81, "ωB97M-V": 1.27, "spread": "0.46 eV (39%)"}, "vibrations": "calculated and estimated", "log10_prefactor_per_second_at_250_C": 11.3}, "other_reactions": [{"equation": "Ru(acac)₂(CO)₂ → Ru(acac)₂(CO)* + CO"}, {"equation": "[C₂H₃O₂]* + Ru(acac)₂(CO)₂ → [C₂H₃O₂]Ru(acac)₂(CO)* + CO, where the inhibitor's group is in square brackets", "doubts": ["Some of these results are doubtful; see the notes after them."], "r²SCAN+rVV10": {"top_eV": 1.61}, "notes_on_the_results": {"doubts": ["Its saddle wasn't followed down to the reactants and the products."]}}], "notes_on_the_results": {"doubts": ["D3's coefficients for Ru switch near these structures, by a step of about 0.10 eV for each such atom, so HSE06-D3(BJ)'s values are less sure."]}}}, "comparison": {"about": "These are calculated steps on ideal slabs, and no forecast of whether or where a film grows, even where the methods agree. A rule that we built on such steps called 22 of 50 published cases of selective deposition rightly (44%), where always saying “no selectivity” gets 25. What follows comes from the same states as the rates above. The precursor's uptake is how often an empty site gains it for at least a second. Where the bound molecule stays that long, every collision is assumed to count, less any that a calculated saddle before that state turns back. Otherwise it's the collisions times the chance of its likeliest reaction that leaves its central atom there. It has a range where a product can fall back or carry that atom off, or where the whole molecule, if it ignored its neighbours, would fill most sites but leaves within a second, as the further step that uses that state up takes a second or no time. Where r²SCAN+rVV10 has a by-product leave within that second, its calculated exit is the further step, and gives no range. By our own criterion the inhibitor stays where a lone molecule takes the layer's form within 100 s at 100 Pa, and then can't return to the gas within a second. A form that loses an H to a metal, or an acidic one to a bare metallic nitride's N or a metal's adsorbed O (whose hop to the metal is assumed), stays instead unless it's over 0.2 eV uphill in free energy, with that H adsorbed or gone as H₂ at 0.1 Pa, and always where we lack the H's energy. The layer is then taken to be complete, unless heat removes one of its molecules, or takes one over the top of a scission on a metal (other than a β hydrogen's), within a second, which may only thin it, and the precursor then has no rate. Nor has it where a form that wouldn't last crosses such a top, or loses one of two fragments other than H, sooner than it returns to the gas. Otherwise, where no form stays the surface is taken to be clean, though a few molecules may still break there, and where only another form does, whose layer wasn't calculated, the precursor has no rate. A layer is full by our own cut-off on what a further molecule gains, and a missing molecule's site is as it was before the inhibitor came. Further bonds, cross-links and reactions of a molecule's leftover ligands are left out, and only a few sorts of loss were searched. A form that has given off a by-product is assumed not to return, though on a hydroxylated oxide it might, by taking a neighbouring OH's proton.", "the_inhibitor's_fate": {"TiN(100)": {"note": "These leave out a possible way of decomposing, which wasn't searched.", "r²SCAN+rVV10": ["stays", "stays", "stays"], "rev-vdW-DF2": ["stays", "stays", "stays"], "optB88-vdW": ["stays", "stays", "stays"]}, "SiO₂": {"r²SCAN+rVV10": ["is thinned by heat", "is thinned by heat", "is thinned by heat"], "rev-vdW-DF2": ["is thinned by heat", "is thinned by heat", "is thinned by heat"], "optB88-vdW": ["is thinned by heat", "is thinned by heat", "is thinned by heat"], "HSE06-D3(BJ)": ["stays", "is thinned by heat", "is thinned by heat"], "ωB97M-V": ["is thinned by heat", "is thinned by heat", "is thinned by heat"]}}, "log10_of_the_precursor's_uptake_on_TiN(100)_over_that_on_SiO₂": {"without the inhibitor": {"r²SCAN+rVV10": [5.9, 6.3, 6.6], "rev-vdW-DF2": [6.8, 7.0, 7.2], "optB88-vdW": ["0.0 to 3.0", 3.4, 4.1], "spread": [6.8, 3.6, 3.1]}}, "at_250_C": {"the inhibitor": "By r²SCAN+rVV10, on TiN(100) the inhibitor stays, and on SiO₂ it is thinned by heat. On TiN(100) the layer's form lasts only if the H that it loses is carried off. On TiN(100) the layer may decompose far sooner than calculated, by a scission that wasn't searched. On SiO₂ heat removes a better-held molecule of the layer in about 10^-3 s (C₂H₃O₂* + H* → AcOH, +1.6 eV), but that uses up the acidic H, and so only thins it. What that leaves can differ from the calculated gap.", "without the inhibitor": "By r²SCAN+rVV10, on TiN(100) the precursor binds by 3.7 eV and stays, and is assumed to be taken up at every collision, which is an upper limit, as any barrier on its way in is left out. On TiN(100) its bound state already has a bond far longer than in the gas, and so is partly reacted. On SiO₂ the precursor is taken up by reacting (O–H* + Ru(acac)₂(CO)₂ → O–Ru(acac)(CO)₂* + Hacac), at very roughly 10^-2 s⁻¹. On SiO₂ the top is approximate, so the rate is rough. On SiO₂ part of that reaction's way has no calculated top, so the rate may be too high. Its calculated uptake is at least tenfold faster on TiN(100) by all 3 methods. It's over 1 s⁻¹ on both by optB88-vdW."}}}